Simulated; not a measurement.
{"formula": "SrHfPt", "space_group": "P4/nmm", "property": "surface energy and work function", "of": {"face": "(1 0 2)", "termination": "Hf, with Pt at 0.44 Å beneath it as cut"}, "method": {"name": "r²SCAN on a slab", "program": "dft", "known_error": "In our r²SCAN tests, work functions were 0.2 eV too low on average and up to 0.7 (37 faces of 16 crystals), and five elements' mean surface energies within 21% of measurement; compounds' are untested."}, "notes": ["The surface stress is rough: in our test on one face of a metal, it went from 0.8 to 1.9 N/m with the mesh and the thickness.", "The slab is bare and stoichiometric. A learned potential (PET-OMat) chose its cut and starting positions, from which r²SCAN relaxed it. A reconstruction may have been missed, and no other thickness was tried.", "The values leave out spin–orbit coupling."], "structure": {"origin_choice": 2, "cell": {"a": 4.691, "c": 7.403}, "sites": [["Sr", "2c", 0.25, 0.25, 0.365], ["Hf", "2a", 0.75, 0.25, 0], ["Pt", "2c", 0.25, 0.25, 0.825]], "relaxed_in": "r²SCAN", "starting_structure": "a calculated one from the Alexandria database", "slab": {"atoms": 30, "thickness_A": 14.5, "surface_cell": {"a": 4.69, "b": 11.95, "gamma": 90.0}}}, "values": {"surface_energy_J_per_m2": 1.08, "work_function_eV": 3.02, "tensile_surface_stress_averaged_over_directions_N_per_m": 0.9, "outer_atoms_move_out_from_slab_middle_A": {"Hf": -0.1}}, "ground_state": {"method": "r²SCAN", "program": "dft", "energy_above_hull_meV_per_atom": 24, "magnetic_order": "none"}, "notes_on_the_results": {"notes": ["The cut breaks 10.7 Sr–Hf (3.58 Å), 10.7 Sr–Pt (3.41 to 3.60 Å), 3.6 Hf–Hf (3.32 Å), 3.6 Hf–Pt (2.68 Å) and 3.6 Sr–Sr (3.87 Å) bonds per nm², for the two new faces together.", "Another cut of this face gives 1.05 J/m²."]}, "run_times": {"this_property": ["The learned potential PET-OMat, first guess at the structure, which DFT may not use (6 atoms): 7 s on 4 vCPUs (Intel Xeon).", "The learned potential PET-OMat, screening and relaxations of candidate slabs, 3 runs (at most 112 atoms): from 38 s (1 face) to 2.3 min (12 faces) on 16 vCPUs, summing to 4.1 min.", "r²SCAN relaxation in a fixed cell, 5 runs (cell with vacuum): from 13 s (12 atoms, 64 k-points, 4 steps) to 2.5 min (30 atoms, 24 k-points, 6 steps) on 16 vCPUs, summing to 7.1 min.", "r²SCAN single point, 4 runs: from 33 s (6 atoms, 1,296 k-points) to 2.5 min (6 atoms, 1,440 k-points) on 4 vCPUs (Intel Xeon), summing to 5.9 min.", "r²SCAN single point, 4 runs (30 atoms, cell with vacuum): from 40 s (60 k-points) to 57 s (48 k-points) on 16 vCPUs (AMD EPYC), summing to 3.5 min.", "Together these used 4.3 vCPU-hours.", "These runs were for 5 cuts of its faces together."]}}